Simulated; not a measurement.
{"material": "amorphous SiO₂/largely crystalline HfO₂ with an oxide layer of 50% Ac and 50% Ge", "family": "dipole layers between amorphous silica and largely crystalline hafnia", "design": {"dopant": "Ge", "codopant": "Ac", "share": 50}, "added_cations_1e14_per_cm2": {"Ac": 3.63, "Ge": 3.63}, "method": "Learned potentials made this structure. NEP89 quenched the two films, and PET-MAD relaxed them, and then, with every mass set to 25 u, melted the middle of the stack at 5000 K, held it at 3200 K for 4.5 ps, cooled it to 1400 K in 9 ps and then to 100 K, and relaxed it. r²SCAN at 500 eV (PAW, Γ point, dipole correction) then relaxed it for up to 12 steps, towards 0.12 eV/Å. Atoms tagged 0 stayed where the potentials put them, and those tagged 2 moved as one body. The undoped stacks' and crystalline oxides' values were calculated beforehand in the DFT code, with the same PAW files. A threshold shift is the vacuum step of a blank, which is the same stack with a layer of HfO₂, less this stack's.", "check_against_measurements": "This method missed its check: for six elements, differences between mean shifts were 0.32 V off, where 0.25 was allowed and predicting no change gives 0.44. That supports a large change's direction, and not its size. The other quantities are unchecked. No measured shift was compared for Ac. No measured shift was compared for Ge.", "limits": "There is no silicon channel, gate metal or fixed charge, and the layer was put at the interface by hand. The potentials have no explicit long-range electrostatics. PET-MAD's energies favour large dipoles more than r²SCAN's do, so it probably exaggerates differences between layers. The slab's free faces can set its gap. The melt's height is fixed by an assumed volume for each oxide, which the added thickness mostly repeats.", "note": "This is one small glass. Its step scatters from glass to glass by 0.6 to 1.2 V, depending on the layer, so only the mean of many is a prediction. A state's shares are as the DFT code divides it among the atoms, and another division would give other shares.", "zero_of_the_shifts": "The blank only adds HfO₂ to HfO₂, which should shift nothing, yet its vacuum step lies 0.26 ± 0.05 V from that of the stack with no layer, for an unknown cause. So the zero of these shifts is unsure by about that much, and those from the blank were mostly more negative than the measured ones.", "threshold_shift_of_all_cells_V": {"mean": -0.442, "standard_error": 0.082, "cells": 124, "mean_from_the_stack_with_no_layer": -0.177}, "r2SCAN": {"vacuum_step_hafnia_less_silica_eV": -1.527, "slab_gap_eV": 3.675, "highest_filled_state_shares": {"O": 0.91, "Si": 0.03, "Hf": 0.0, "Ac": 0.05, "Ge": 0.01}, "lowest_empty_state_shares": {"O": 0.47, "Si": 0.0, "Hf": 0.53, "Ac": 0.0, "Ge": 0.0}, "threshold_shift_V": 0.002, "largest_force_left_eV_per_angstrom": 0.088, "dopants": {"Ac": {"effective_coordination_number": 6.18, "oxygen_bond_angstrom": 2.564, "share_of_its_oxygens_on_Si": 0.42, "share_of_its_oxygens_on_Hf": 0.69}, "Ge": {"effective_coordination_number": 3.98, "oxygen_bond_angstrom": 1.749, "share_of_its_oxygens_on_Si": 0.5, "share_of_its_oxygens_on_Hf": 0.29}}, "Si_O_Si_bridges": 39, "oxygens_on_one_Si": 18, "O_O_bonds": 0}, "structure_from_the_learned_potentials": {"cell_angstrom": [10.5, 10.5, 30.0], "elements": "O Si Si O O O Si O O O O Si O Si Si O Si Si O O O Si Si O O O O O O O O O Si O O O Si Si O O O Si O O O O Si O Si O Si O O O O Si O O Si Si O O Si Si O O Si O Si O O O Hf O O Hf O O Hf O O O Hf Hf Hf O O Hf O O Hf O O Hf O O O Hf O O O O O O Hf Hf O O O O O O O O O O O Hf Hf O O O O O O Hf Hf O O Hf O O Hf Hf Hf O O O O Hf O Hf Hf Hf O Ac O O O O Ge O O Ge Ge O Ac O O Ac O O Ac O O Ge", "tags": "1101111001111010111110111011011110010100000000110000011001111100100100001221221122211221221112221111111221112112122212211121221222112222211112211111111111111111111111", "positions_angstrom": [[1.233, 2.397, 9.957], [2.006, 8.27, 9.598], [0.545, 3.571, 9.044], [0.921, 6.14, 14.106], [0.06, 4.646, 10.208], [8.708, 4.559, 12.026], [5.037, 2.262, 16.028], [4.433, 6.752, 5.458], [5.133, 9.379, 5.954], [7.178, 9.25, 9.499], [4.832, 5.513, 9.722], [9.489, 5.565, 10.982], [7.69, 2.594, 13.562], [8.955, 9.348, 7.094], [5.282, 0.996, 12.2], [5.259, 4.156, 5.514], [0.311, 7.63, 14.553], [10.172, 8.344, 11.762], [2.86, 8.531, 12.876], [2.285, 2.805, 12.389], [6.741, 6.671, 16.676], [8.358, 6.497, 8.348], [2.863, 9.818, 11.886], [6.532, 4.949, 14.796], [10.232, 2.101, 12.147], [4.256, 7.725, 7.895], [8.736, 6.476, 9.891], [3.788, 5.097, 13.197], [6.817, 6.023, 8.271], [4.145, 1.191, 16.893], [0.029, 8.675, 13.32], [9.73, 6.79, 12.02], [6.301, 0.147, 9.488], [9.848, 2.943, 8.07], [9.446, 10.3, 8.308], [3.916, 0.276, 12.679], [4.066, 5.213, 5.892], [1.254, 1.913, 11.537], [5.896, 3.523, 7.924], [5.955, 1.586, 5.998], [10.474, 4.151, 5.781], [6.244, 3.152, 6.378], [1.408, 8.662, 8.131], [2.59, 8.597, 5.89], [10.284, 9.016, 6.169], [8.441, 7.936, 7.668], [5.825, 6.287, 15.362], [9.246, 9.509, 11.076], [6.064, 0.06, 6.612], [7.864, 3.404, 6.191], [1.165, 8.214, 6.598], [2.559, 4.74, 5.444], [1.379, 4.453, 7.947], [7.701, 1.028, 9.807], [1.559, 0.326, 11.709], [1.242, 4.994, 6.396], [0.971, 6.608, 6.427], [2.558, 6.738, 9.509], [7.344, 1.158, 14.3], [8.578, 10.129, 9.719], [5.334, 0.38, 10.709], [6.939, 4.196, 10.222], [9.262, 3.897, 6.856], [3.867, 6.323, 8.685], [3.072, 9.274, 10.333], [5.434, 0.229, 8.112], [4.122, 8.143, 6.297], [0.832, 8.185, 10.682], [6.134, 4.733, 8.985], [9.126, 5.378, 7.498], [7.634, 10.082, 6.455], [3.843, 5.244, 7.491], [5.5, 9.903, 17.203], [5.539, 7.726, 22.739], [5.538, 10.45, 22.546], [9.068, 2.143, 19.746], [9.038, 7.726, 22.738], [7.29, 5.24, 24.5], [2.016, 7.605, 20.36], [8.714, 1.986, 17.528], [9.041, 10.449, 22.546], [0.288, 2.799, 24.551], [9.039, 3.947, 24.127], [9.045, 5.919, 19.886], [4.216, 2.267, 18.848], [3.788, 5.24, 24.501], [9.037, 2.475, 22.738], [3.609, 7.78, 14.565], [3.788, 8.049, 24.553], [7.288, 2.798, 24.556], [9.016, 9.381, 20.582], [0.181, 1.336, 20.932], [2.995, 3.775, 18.143], [9.04, 9.196, 24.129], [0.289, 8.048, 24.552], [0.29, 10.491, 24.503], [5.612, 0.664, 18.895], [6.57, 4.014, 20.956], [8.856, 7.891, 19.246], [9.902, 9.52, 17.032], [7.281, 6.037, 20.865], [7.086, 9.204, 20.856], [0.752, 9.318, 20.032], [0.288, 5.241, 24.501], [2.039, 3.946, 24.127], [1.242, 2.999, 17.661], [5.157, 8.621, 18.661], [4.374, 2.697, 14.656], [7.288, 10.489, 24.503], [2.282, 1.299, 18.736], [3.663, 6.592, 20.823], [9.04, 5.2, 22.543], [5.086, 3.874, 19.789], [2.039, 10.449, 22.546], [5.539, 5.2, 22.545], [5.539, 2.475, 22.74], [7.344, 2.093, 20.967], [5.539, 3.947, 24.128], [7.288, 6.611, 23.027], [0.251, 6.596, 20.838], [2.015, 3.609, 14.995], [0.099, 3.342, 19.157], [2.039, 2.475, 22.738], [8.823, 0.25, 19.31], [3.789, 2.799, 24.554], [3.788, 1.36, 23.029], [8.522, 7.859, 17.159], [7.289, 8.048, 24.555], [2.038, 5.2, 22.544], [2.039, 9.196, 24.128], [6.366, 1.364, 15.607], [3.887, 1.3, 20.81], [0.288, 6.61, 23.026], [5.54, 9.197, 24.129], [0.287, 1.36, 23.028], [2.038, 7.727, 22.736], [3.789, 10.49, 24.504], [0.628, 1.303, 16.575], [8.948, 5.933, 17.909], [1.953, 0.405, 20.511], [3.288, 9.285, 20.438], [7.288, 1.361, 23.029], [3.788, 6.611, 23.027], [5.294, 9.855, 20.397], [0.325, 4.575, 16.728], [6.006, 4.748, 12.286], [4.254, 6.226, 15.936], [9.531, 7.335, 15.486], [6.508, 0.383, 13.158], [5.202, 2.58, 12.183], [3.202, 3.568, 13.674], [7.277, 9.371, 16.743], [2.294, 7.356, 18.439], [9.452, 0.671, 16.592], [0.684, 4.706, 15.048], [1.62, 8.181, 15.364], [8.011, 4.187, 16.689], [4.066, 9.124, 15.941], [9.718, 3.864, 14.523], [4.358, 6.071, 18.466], [8.063, 4.03, 19.517], [8.746, 0.649, 14.942], [1.858, 9.562, 17.288], [5.564, 7.344, 14.14], [5.523, 3.292, 17.182], [9.222, 3.198, 12.986]]}, "structure_after_r2SCAN": {"cell_angstrom": [10.5, 10.5, 30.0], "elements": "O Si Si O O O Si O O O O Si O Si Si O Si Si O O O Si Si O O O O O O O O O Si O O O Si Si O O O Si O O O O Si O Si O Si O O O O Si O O Si Si O O Si Si O O Si O Si O O O Hf O O Hf O O Hf O O O Hf Hf Hf O O Hf O O Hf O O Hf O O O Hf O O O O O O Hf Hf O O O O O O O O O O O Hf Hf O O O O O O Hf Hf O O Hf O O Hf Hf Hf O O O O Hf O Hf Hf Hf O Ac O O O O Ge O O Ge Ge O Ac O O Ac O O Ac O O Ge", "tags": "1101111001111010111110111011011110010100000000110000011001111100100100001221221122211221221112221111111221112112122212211121221222112222211112211111111111111111111111", "positions_angstrom": [[1.214, 2.412, 9.954], [2.028, 8.323, 9.591], [0.545, 3.571, 9.044], [0.812, 6.413, 14.128], [0.062, 4.676, 10.189], [8.68, 4.709, 11.987], [4.879, 2.636, 16.024], [4.433, 6.752, 5.458], [5.133, 9.379, 5.954], [7.121, 9.324, 9.553], [4.836, 5.528, 9.712], [9.526, 5.645, 10.958], [7.527, 2.865, 13.51], [8.955, 9.348, 7.094], [5.122, 1.23, 12.168], [5.259, 4.156, 5.514], [0.196, 7.887, 14.559], [10.176, 8.449, 11.727], [2.73, 8.653, 12.8], [2.058, 2.908, 12.446], [6.592, 7.031, 16.634], [8.358, 6.497, 8.348], [2.773, 9.93, 11.813], [6.394, 5.294, 14.758], [10.064, 2.159, 12.068], [4.256, 7.725, 7.895], [8.754, 6.542, 9.876], [3.641, 5.3, 13.016], [6.817, 6.023, 8.271], [3.936, 1.583, 16.859], [-0.085, 8.859, 13.275], [9.822, 6.875, 11.966], [6.282, 0.247, 9.499], [9.848, 2.943, 8.07], [9.446, 10.3, 8.308], [3.811, 0.393, 12.604], [4.066, 5.213, 5.892], [1.123, 1.979, 11.542], [5.896, 3.523, 7.924], [5.955, 1.586, 5.998], [10.474, 4.151, 5.781], [6.244, 3.152, 6.378], [1.408, 8.662, 8.131], [2.59, 8.597, 5.89], [10.284, 9.016, 6.169], [8.441, 7.936, 7.668], [5.687, 6.632, 15.315], [9.225, 9.585, 11.038], [6.064, 0.06, 6.612], [7.864, 3.404, 6.191], [1.165, 8.214, 6.598], [2.559, 4.74, 5.444], [1.379, 4.453, 7.947], [7.704, 1.099, 9.73], [1.45, 0.401, 11.674], [1.242, 4.994, 6.396], [0.971, 6.608, 6.427], [2.587, 6.787, 9.538], [7.156, 1.468, 14.308], [8.548, 10.181, 9.695], [5.32, 0.64, 10.68], [6.922, 4.195, 10.227], [9.262, 3.897, 6.856], [3.867, 6.323, 8.685], [3.074, 9.384, 10.277], [5.434, 0.229, 8.112], [4.122, 8.143, 6.297], [0.846, 8.318, 10.656], [6.134, 4.733, 8.985], [9.126, 5.378, 7.498], [7.634, 10.082, 6.455], [3.843, 5.244, 7.491], [5.333, 10.324, 17.184], [5.237, 8.243, 22.691], [5.235, 10.966, 22.497], [8.78, 2.593, 19.712], [8.736, 8.243, 22.689], [6.988, 5.757, 24.452], [1.728, 8.092, 20.304], [8.529, 2.363, 17.501], [8.739, 10.966, 22.498], [-0.014, 3.316, 24.502], [8.736, 4.464, 24.079], [8.775, 6.368, 19.855], [3.976, 2.713, 18.815], [3.485, 5.757, 24.452], [8.734, 2.992, 22.689], [3.488, 8.121, 14.56], [3.485, 8.565, 24.504], [6.986, 3.315, 24.508], [8.708, 9.794, 20.569], [-0.098, 1.858, 20.891], [2.745, 4.194, 18.104], [8.738, 9.713, 24.081], [-0.013, 8.565, 24.504], [-0.013, 11.008, 24.455], [5.366, 1.096, 18.889], [6.293, 4.499, 20.925], [8.511, 8.324, 19.221], [9.719, 9.909, 17.045], [6.979, 6.504, 20.811], [6.775, 9.619, 20.878], [0.424, 9.779, 20.12], [-0.015, 5.758, 24.452], [1.737, 4.463, 24.079], [0.992, 3.39, 17.66], [4.905, 9.063, 18.634], [4.312, 3.012, 14.602], [6.986, 11.006, 24.454], [2.029, 1.723, 18.674], [3.373, 7.098, 20.805], [8.738, 5.717, 22.495], [4.816, 4.332, 19.763], [1.737, 10.966, 22.497], [5.237, 5.717, 22.496], [5.237, 2.992, 22.692], [7.046, 2.566, 20.938], [5.237, 4.464, 24.079], [6.986, 7.128, 22.979], [-0.045, 7.083, 20.809], [1.984, 3.911, 14.94], [-0.178, 3.797, 19.111], [1.737, 2.991, 22.69], [8.498, 0.693, 19.346], [3.486, 3.316, 24.505], [3.486, 1.877, 22.98], [8.355, 8.244, 17.117], [6.987, 8.565, 24.506], [1.735, 5.717, 22.496], [1.736, 9.713, 24.08], [6.221, 1.719, 15.644], [3.574, 1.808, 20.779], [-0.015, 7.127, 22.978], [5.237, 9.713, 24.081], [-0.015, 1.877, 22.979], [1.736, 8.243, 22.688], [3.486, 11.007, 24.456], [0.42, 1.711, 16.512], [8.829, 6.35, 17.892], [1.647, 0.88, 20.465], [2.982, 9.782, 20.369], [6.985, 1.877, 22.981], [3.486, 7.128, 22.978], [5.008, 10.288, 20.356], [0.12, 4.887, 16.607], [5.916, 4.962, 12.248], [4.108, 6.566, 15.872], [9.388, 7.679, 15.467], [6.314, 0.673, 13.192], [4.896, 2.802, 12.152], [3.118, 3.772, 13.551], [7.085, 9.74, 16.728], [2.038, 7.831, 18.406], [9.264, 1.044, 16.57], [0.593, 4.913, 14.948], [1.497, 8.505, 15.332], [7.898, 4.6, 16.612], [3.946, 9.519, 15.894], [9.67, 4.005, 14.419], [4.104, 6.478, 18.427], [7.796, 4.487, 19.5], [8.568, 0.959, 14.922], [1.744, 10.035, 17.174], [5.432, 7.696, 14.105], [5.331, 3.67, 17.179], [9.116, 3.314, 12.918]]}, "run_times": ["melt and quench of 2 cells with the learned potential PET-MAD, 64 runs (166 atoms): 2,563 to 6,130 s each on 4 vCPUs (AMD EPYC, Intel Xeon).", "r²SCAN relaxation, 128 runs (166 atoms): 280 to 3,673 s each on 16 vCPUs (AMD EPYC, Intel Xeon).", "HSE06 single point, 4 runs (166 atoms): 729 to 1,142 s each on 16 vCPUs (AMD EPYC)."]}